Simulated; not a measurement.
{"formula": "MgPtTe", "space_group": "F-43m", "property": "Bader charges", "method": {"name": "r²SCAN, with Bader's analysis of the density", "program": "our DFT code", "known_error": "In our tests on over 100 crystals, our DFT code's and VASP's mean charges of an element differed by 0.01 e in the median, and by about 0.3 e at most, in perchlorates, where our DFT code's match a calculation with all the electrons."}, "notes": ["A Bader charge is not an oxidation state: in a salt it's usually smaller, and in an alloy it also counts how the atoms share the space.", "Our own script averages the atoms' charges, and gives any maximum of the density on a bond between two like atoms of a non-metal or metalloid to those atoms.", "Electrons between the atoms, as in an electride, count as an atom's unless the density has a maximum there.", "The values leave out spin–orbit coupling."], "values": {"mean_charges_e": {"Mg": 1.64, "Pt": -1.43, "Te": -0.21}, "mean_basin_volumes_Å3": {"Mg": 6.2, "Pt": 28.5, "Te": 29.5}}, "structure": {"cell": {"a": 6.354}, "sites": [["Mg", "4a", 0, 0, 0], ["Pt", "4c", 0.25, 0.25, 0.25], ["Te", "4b", 0.5, 0.5, 0.5]], "relaxed_in": "r²SCAN", "starting_structure": "a calculated one from the Open Quantum Materials Database"}, "ground_state": {"method": "r²SCAN", "program": "our DFT code", "energy_above_hull_meV_per_atom": 78, "magnetic_order": "none"}, "run_times": {"this_property": ["Our DFT code, r²SCAN single point with Bader charges (3 atoms, 15×15×15 k-mesh): 10 s on 4 vCPUs (AMD EPYC)."]}}